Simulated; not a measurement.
{"formula": "Ag2WO4", "space_group": "Pnnm", "property": "the optical frequencies, with the atoms that move in each", "method": {"name": "lattice dynamics at Γ, starting from the crystal as relaxed in AM05", "program": "VASP 6.6.1", "run_in": "AM05", "as_run": ["VASP calculated the vibrations at Γ from displacements in AM05, for the relaxed crystal."], "in_general": "The harmonic frequencies at the zone centre of the primitive cell are calculated in the ground state's own method and magnetic order, for a metal or an insulator. They leave out the longitudinal shift, anharmonicity and the rest of the zone, so they can't show that a crystal is stable. Against 15 or more crystals' measurements, r²SCAN's and HSE06's highest frequency was typically 2 or 3% off, more if soft. Our DFT code gives the force constants, or VASP the forces on displaced atoms, from which our own scripts take them. The scripts impose the crystal's symmetry and the acoustic sum rule, and find the modes."}, "notes": ["VASP calculated the vibrations at Γ from displacements in AM05, for the relaxed crystal."], "structure": {"cell": {"a": 6.172, "b": 10.024, "c": 12.195}, "sites": [["Ag", "2a", 0, 0, 0], ["Ag", "2c", 0, 0.5, 0], ["Ag", "4e", 0, 0, 0.267], ["Ag", "8h", 0.017, 0.2463, 0.1345], ["W", "4f", 0, 0.5, 0.3577], ["W", "4g", 0.4795, 0.7222, 0], ["O", "4g", 0.3047, 0.397, 0], ["O", "4g", 0.3389, 0.9171, 0], ["O", "8h", 0.1601, 0.6584, 0.3903], ["O", "8h", 0.189, 0.4264, 0.2647], ["O", "8h", 0.1923, 0.174, 0.3871]], "relaxed_in": "AM05", "starting_structure": "a calculated one from the Materials Project"}, "values": {"lowest_optical_vibration_at_Γ_in_cm⁻¹": 22, "highest_vibration_at_Γ_without_the_longitudinal_shift_in_cm⁻¹": 871}, "notes_on_the_results": {"notes": ["Optical vibrations at Γ in cm⁻¹, each with the element that has the largest share of its kinetic energy: 22 (52% Ag), 24 (62% Ag), 24 (70% Ag), 31 (86% Ag), 32 (46% Ag), 32 (93% Ag), 33 (88% Ag), 34 (99% Ag), 36 (88% Ag), 41 (94% Ag), 41 (73% Ag), 43 (89% Ag), 43 (71% Ag), 44 (54% Ag), 48 (54% W), 50 (93% Ag), 53 (91% Ag), 53 (99% Ag), 53 (97% Ag), 53 (68% Ag), 53 (58% Ag), 55 (58% Ag), 55 (49% Ag), 57 (60% Ag), 58 (87% Ag), 58 (70% Ag), 59 (41% Ag), 64 (63% W), 66 (77% Ag), 68 (46% Ag), 69 (91% Ag), 69 (78% Ag), 69 (60% W), 69 (94% Ag), 74 (75% Ag), 78 (98% Ag), 79 (98% Ag), 79 (91% Ag), 80 (85% Ag), 81 (98% Ag), 82 (83% Ag), 82 (95% Ag), 82 (97% Ag), 84 (89% Ag), 87 (96% Ag), 94 (57% Ag), 95 (44% Ag), 98 (49% Ag), 100 (55% Ag), 101 (46% Ag), 103 (64% Ag), 110 (79% W), 112 (79% W), 121 (52% W), 122 (79% Ag), 123 (81% Ag), 126 (48% W), 132 (67% O), 146 (80% O), 150 (61% Ag), 151 (63% Ag), 159 (45% W), 161 (43% Ag), 163 (60% O), 164 (59% O), 169 (94% O), 171 (92% O), 176 (57% W), 176 (80% W), 176 (80% W), 179 (62% W), 182 (37% Ag), 188 (37% Ag), 193 (79% O), 194 (82% O), 197 (65% W), 202 (58% W), 210 (80% O), 214 (84% O), 217 (80% O), 220 (82% O), 221 (83% O), 230 (87% O), 239 (74% O), 240 (98% O), 242 (69% O), 242 (74% O), 245 (73% O), 256 (91% O), 257 (95% O), 265 (99% O), 280 (98% O), 281 (85% O), 284 (93% O), 285 (87% O), 291 (95% O), 294 (98% O), 320 (84% O), 322 (85% O), 325 (90% O), 326 (92% O), 327 (90% O), 335 (93% O), 335 (94% O), 338 (91% O), 346 (91% O), 346 (90% O), 351 (100% O), 353 (93% O), 354 (91% O), 357 (85% O), 360 (97% O), 361 (90% O), 362 (99% O), 372 (91% O), 377 (88% O), 379 (93% O), 381 (93% O), 386 (78% O), 388 (85% O), 396 (84% O), 398 (86% O), 399 (93% O), 421 (98% O), 423 (97% O), 429 (94% O), 434 (96% O), 463 (99% O), 466 (99% O), 469 (99% O), 470 (99% O), 495 (99% O), 497 (99% O), 527 (96% O), 529 (95% O), 536 (97% O), 550 (97% O), 577 (94% O), 579 (94% O), 618 (95% O), 624 (94% O), 648 (96% O), 649 (95% O), 659 (96% O), 680 (95% O), 734 (91% O), 736 (92% O), 739 (91% O), 759 (91% O), 766 (91% O), 770 (91% O), 772 (91% O), 780 (91% O), 793 (92% O), 798 (92% O), 803 (91% O), 804 (91% O), 852 (98% O), 852 (98% O), 856 (97% O), 861 (98% O), 867 (98% O), 868 (98% O), 868 (96% O), 871 (96% O). In a polar crystal these are the transverse frequencies.", "Each element's frequency in cm⁻¹, if one of its atoms moved in every primitive cell, all in step, with the other atoms held, as a root mean square over sites and directions: Ag 110, W 252 and O 488. The root mean square of all the frequencies at Γ, with the three acoustic ones as zero, is 386 cm⁻¹."]}, "run_times": {"this_calculation": ["VASP, AM05 forces in one displaced cell for Γ phonons, 90 runs (56 atoms, 45 k-points): 80 min to 3.6 h each on 16 vCPUs, summing to 217 h."]}}